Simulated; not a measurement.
{"formula": "IrSb2", "space_group": "P2_1/c", "property": "point defect", "of": {"defect": "Sb vacancy", "site": ["Sb", "4e", 0.3505, 0.1338, 0.6223]}, "method": {"name": "r²SCAN supercell at one k-point, searched from several starting structures in PBEsol, corrected for its size, and set against HSE06's band edges", "program": "VASP 6.6.1, with our DFT code for the band edges and the permittivity, and pydefect 0.10.1 for the correction", "known_error": "This sort of defect wasn't checked systematically, but donors' levels deeper than 0.1 eV were 0.4 eV from measured ones on average, and anion vacancies' 0.6 eV; formation energies were 0.5 eV off for Schottky and Frenkel pairs, nearly all in halides, and a like calculation of neutral oxygen vacancies was 0.8 eV off."}, "caution": "Some of these results are doubtful; see the notes after them.", "values": {"host_band_gap_eV": 0.76, "stable_charges": [0, -1, -2], "further_charges_may_be_stable": true, "transition_levels": [{"charges": "0/-1", "above_valence_band_eV": 0.4, "below_conduction_band_eV": 0.36}, {"charges": "-1/-2", "above_valence_band_eV": 0.6, "below_conduction_band_eV": 0.16}], "formation_energy_with_fermi_level_at_valence_band_top_eV": {"+1": 3.0, "0": 2.81, "-1": 3.21, "-2": 3.81, "-3": 4.7}, "formation_energy_with_fermi_level_in_mid_gap_eV": 2.81, "growth_for_these_energies": {"favours_the_defect": "most", "chemical_potentials_from_elements_at_0_K_eV": {"Sb": -0.65}, "in_equilibrium_with": ["elemental Ir"]}, "opposite_growth": {"chemical_potentials_from_elements_at_0_K_eV": {"Sb": -0.31}, "in_equilibrium_with": ["solid IrSb₃ from the Materials Project"], "adds_to_formation_energy_eV": 0.34}, "unpaired_electrons": {"0": 1, "-1": 0, "-2": 1}, "capture_of_a_carrier": {"charge_before": -1, "captures": "hole", "zero_phonon_line_eV": 0.4, "relaxation_energy_eV": 0.07, "mean_phonon_energy_meV": null, "huang_rhys_factor": null, "classical_barrier_to_nonradiative_capture_eV": null, "emission_peak_if_radiative_eV": 0.34, "emission_width_at_300_K_eV": 0.14}}, "structure": {"cell": {"a": 6.647, "b": 6.594, "c": 6.746, "beta": 114.76}, "sites": [["Ir", "4e", 0.2287, 0.0007, 0.21], ["Sb", "4e", 0.1555, 0.6372, 0.3225], ["Sb", "4e", 0.3505, 0.1338, 0.6223]], "relaxed_in": "r²SCAN", "starting_structure": "a calculated one from the Materials Project"}, "ground_state": {"method": "r²SCAN", "program": "our DFT code", "energy_above_hull_meV_per_atom": 0, "magnetic_order": "none"}, "notes_on_the_results": {"notes": ["Charges from +3 to −3 were calculated, in a supercell of 48 atoms whose images lie 9.8 Å apart. There, at one mean-value k-point, away from Γ, VASP relaxed 21 defect structures with PBEsol, and then, with r²SCAN, the best at each charge that the defect held. A relaxation stops, often at its first step in the second functional, once it is predicted to gain under 4 meV more in the first or 8 meV in the second, and that gain is counted. One that runs out of steps may have up to 50 meV left. The size correction (after Kumagai and Oba) uses a static permittivity of 29 to 31 by axis. Of two sites it is on the one that is lowest at a charge of +1, by 0.01 eV in PBEsol. Its other charges were started only there, and on another site its levels may differ.", "Aligned by the mean electrostatic potential, HSE06's valence-band top lies 0.16 eV below r²SCAN's, and its conduction-band bottom 0.04 eV above r²SCAN's, whose gap is 0.55 eV with the supercell's settings. These values leave out spin–orbit coupling, which widens the ground state's gap by 0.04 eV. Unless it is said below, a deep level stays put while those edges move, so its depth changes by that edge's shift.", "No positive state was found to be stable in the gap (though the crossing (+1/0) lies only 0.19 eV inside the valence band).", "At a charge of 0, with one unpaired electron and 44% of the atoms' spin on one Ir, its 3 nearest Ir (at first 2.69 Å away) move about 0.1 Å outwards, and its nearest Sb (at first 2.86 Å away) moves about 0.2 Å inwards. At a charge of −1, its 3 nearest Ir (at first 2.69 Å away) move about 0.1 Å outwards, and its nearest Sb (at first 2.86 Å away) moves about 0.25 Å inwards. At a charge of −2, with one unpaired electron and 32% of the atoms' spin on one Ir, its 3 nearest Ir (at first 2.69 Å away) move about 0.1 Å outwards, and its nearest Sb (at first 2.86 Å away) moves about 0.3 Å inwards.", "At a charge of −1 the defect can capture a hole from the valence-band top, which frees 0.40 eV. The atoms then move, by 1.9 amu^½ Å in mass-weighted distance, and give 0.07 eV to phonons, so the emission peaks at 0.34 eV. They relax too little within the cell for the phonons' energy to be told from noise, but by a classical estimate the band is 0.14 eV wide at half its height at 300 K. As it came, that energy is 17 meV, for a Huang–Rhys factor of 3.9, which is only for information. The two states' parabolas cross 0.43 eV up, which is the classical barrier to capture without light. Any error in HSE06's gap passes into these energies. With so little relaxation the barrier can't be told from noise either. In our tests in GaN, this method's emission peaks were 0.15 to 0.9 eV too low.", "That near the conduction-band bottom, and at so high a charge, (−1/−2) may not lie in the gap at all, given the error of the correction for the cell's size.", "A separate search, for the crystal's doping limits, found this defect lower, with a formation energy at the valence-band top of 3.03 eV at a charge of −1, though perhaps on another site. So a stable charge or a level may be missing or wrong here. The charge +1 would be stable if its energy weren't taken to move with the valence-band top from r²SCAN to HSE06. In our runs HSE06 gave about two thirds of such defects a positive charge, so any level near that band may be wrong, and +1 may be stable.", "At a charge of +1 and −3, where it isn't stable, the last carriers may be the band's own, which only so small a cell holds near the defect. The charge −1 is stable by only 0.10 eV, which is within this method's error, so it may not be stable at all.", "The remaining notes are on the crystal's structure and ground state.", "An estimate puts this formula's other structure higher. It rests on a stored DFT result in ABINIT's r²SCAN, shifted by a fit to the scale of our DFT code's r²SCAN. Only the shift depends on a structure that a learned potential relaxed.", "Without spin–orbit coupling, a narrow gap in r²SCAN of a compound of Sb, Te, Hg or Tl can be too wide as well as too narrow."]}, "run_times": {"this_property": ["Our DFT code, r²SCAN single point (12 atoms, 32 k-points): 9 s on 4 vCPUs (AMD EPYC).", "Our DFT code, HSE06 single point with band energies (12 atoms, 64 k-points, bands at 8 k-points): 5.0 min on 16 vCPUs (AMD EPYC).", "Our DFT code, r²SCAN single point with band energies (12 atoms, 72 k-points, bands at 4 k-points): 14 s on 4 vCPUs (AMD EPYC).", "Our DFT code, r²SCAN DFPT Γ-point phonons, permittivity and Born charges with their ground state (12 atoms, 96 k-points, 288-point k-mesh for the density and further k-points of its own for the field's response): 4.4 min on 16 vCPUs (AMD EPYC).", "pydefect, finite-size charge corrections, 25 runs: 2 to 3 s each on 4 vCPUs, summing to 60 s.", "Its runs, timed or not, include those on the perfect crystal, and any on an element, but not those behind its hull of competing phases."]}}